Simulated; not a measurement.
{"formula": "BaRh2Si9", "space_group": "C2/c", "property": "Seebeck coefficient against doping and temperature", "of": {"carriers": "holes"}, "method": {"name": "Boltzmann equation at a constant relaxation time, on r²SCAN's bands with spin–orbit coupling", "program": "The DFT code and BoltzTraP2 26.3.1", "known_error": "In our tests on six undoped semimetals at 300 K, it had the wrong sign in four, and missed the measured coefficients by 9 to 177 μV/K. In later tests with the DFT code on ScAs and WSi₂, whose bands overlap by over 1 eV, it had the right signs, and missed their small coefficients by up to 7 μV/K. In our tests on 18 doped crystals with gaps under 1 eV in r²SCAN, it missed 76 measured coefficients by 24 μV/K in the median, and nine in ten by under 100. Our checks add no k-points between the lines that a note describes, so a value can occasionally be off by several times what they show, above all where many bands cross near an edge, as in a supercell."}, "notes": ["In an intermetallic compound of a transition metal, HSE06 can make the gap far too wide.", "Each mass is that of one parabolic band with as many holes and the same conductivity or Seebeck coefficient. Those are of the holes alone, and count the undoped crystal's own among them.", "The values without an axis are for grains of all orientations side by side. In so low a symmetry the axes are the conductivity's principal ones, which are found anew at each doping and temperature.", "While one sign of carrier conducts, the coefficient depends on how the relaxation time changes with energy, and not on its length. The second set of values has scattering in proportion to the density of states, which in doped crystals missed measurements by more, nearly always falling short, and sometimes had the wrong sign.", "The highest power factor is sought among the dopings of 10¹⁷ to 10²¹ per cm³ that give the coefficient the carriers' own sign, and leave the Fermi level within 0.5 eV of the gap.", "Doping only moves the Fermi level in the static crystal's bands, which is crude at 10²¹ per cm³. Phonon drag and polarons are left out, and whether the crystal can be so doped or so heated isn't calculated.", "The remaining notes are on the crystal's structure and ground state.", "In an intermetallic compound, boride, carbide or silicide of a transition metal, the gap in r²SCAN can be too wide as well as too narrow."], "caution": "Some of these results are doubtful; see the notes after them.", "structure": {"cell": {"a": 6.235, "b": 21.366, "c": 6.249, "beta": 90.36}, "sites": [["Ba", "4e", 0, 0.1869, 0.25], ["Rh", "4e", 0, 0.569, 0.25], ["Rh", "4e", 0, 0.9318, 0.25], ["Si", "4e", 0, 0.7504, 0.25], ["Si", "8f", 0.0006, 0.3402, 0.5248], ["Si", "8f", 0.1264, 0.0435, 0.1113], ["Si", "8f", 0.128, 0.4555, 0.3889], ["Si", "8f", 0.2267, 0.159, 0.7528]], "relaxed_in": "r²SCAN", "starting_structure": "a calculated one from the Materials Project"}, "values": {"net_doping_per_cm3": [1e+18, 1e+19, 1e+20, 1e+21], "seebeck_coefficient_microvolt_per_K": {"300 K": [208, 296, 165, 59], "600 K": [105, 142, 232, 104], "900 K": [71, 82, 161, 135]}, "seebeck_coefficient_with_scattering_by_density_of_states_microvolt_per_K": {"300 K": [182, 198, 59, 16], "600 K": [7, 34, 113, 38], "900 K": [-49, -42, 19, 60]}, "seebeck_coefficient_by_axis_microvolt_per_K": {"best conducting": {"300 K": [311, 309, 166, 49], "600 K": [251, 264, 242, 88], "900 K": [231, 233, 236, 118]}, "second": {"300 K": [-136, 273, 151, 84], "600 K": [-158, -123, 201, 158], "900 K": [-122, -114, -10, 178]}, "third": {"300 K": [163, 226, 168, 100], "600 K": [14, 61, 205, 135], "900 K": [-16, -4, 111, 164]}}, "conductivity_over_relaxation_time_1e18_per_ohm_m_s": {"300 K": [0.24, 0.73, 6.1, 42], "600 K": [2.2, 2.3, 5.3, 36], "900 K": [5.7, 5.8, 7.0, 31]}, "conductivity_over_relaxation_time_by_axis_1e18_per_ohm_m_s": {"best conducting": {"300 K": [0.49, 1.7, 15, 97], "600 K": [3.8, 4.3, 12, 78], "900 K": [8.5, 8.9, 13, 63]}, "second": {"300 K": [0.13, 0.28, 2.1, 15], "600 K": [1.8, 1.6, 2.0, 15], "900 K": [5.7, 5.5, 4.8, 15]}, "third": {"300 K": [0.095, 0.21, 1.6, 15], "600 K": [0.97, 0.98, 1.9, 14], "900 K": [3.0, 3.0, 3.2, 14]}}, "undoped_seebeck_coefficient_microvolt_per_K": {"300 K": 139, "600 K": 100, "900 K": 70}, "undoped_seebeck_coefficient_with_scattering_by_density_of_states_microvolt_per_K": {"300 K": 140, "600 K": 4, "900 K": -50}, "undoped_seebeck_coefficient_by_axis_microvolt_per_K": {"best conducting": {"300 K": 271, "600 K": 250, "900 K": 231}, "second": {"300 K": -215, "600 K": -161, "900 K": -123}, "third": {"300 K": 92, "600 K": 9, "900 K": -18}}, "undoped_conductivity_over_relaxation_time_1e18_per_ohm_m_s": {"300 K": 0.22, "600 K": 2.2, "900 K": 5.7}, "undoped_conductivity_over_relaxation_time_by_axis_1e18_per_ohm_m_s": {"best conducting": {"300 K": 0.41, "600 K": 3.7, "900 K": 8.5}, "second": {"300 K": 0.14, "600 K": 1.8, "900 K": 5.7}, "third": {"300 K": 0.088, "600 K": 0.97, "900 K": 3.0}}, "undoped_carriers_of_each_sign_per_cm3": {"300 K": 2e+18, "600 K": 2.6e+19, "900 K": 8.3e+19}, "fermi_level_below_the_valence_band_top_eV": {"300 K": [-0.05, -0.02, 0.06, 0.19], "600 K": [-0.07, -0.06, 0.01, 0.17], "900 K": [-0.09, -0.08, -0.04, 0.14]}, "conductivity_mass_in_electron_masses": {"300 K": [0.4, 0.41, 0.46, 0.67], "600 K": [0.56, 0.56, 0.59, 0.78], "900 K": [0.74, 0.74, 0.75, 0.92]}, "seebeck_mass_in_electron_masses": {"300 K": [1.1, 1.2, 1.5, 2.0], "600 K": [1.7, 1.7, 1.8, 1.9], "900 K": [1.8, 1.8, 1.8, 1.8]}, "highest_power_factor_over_relaxation_time_1e10_W_per_m_K2_s": {"300 K": 21, "600 K": 45, "900 K": 57}, "doping_at_that_power_factor_per_cm3": {"300 K": 4e+20, "600 K": 5e+20, "900 K": 8e+20}, "seebeck_coefficient_at_that_power_factor_microvolt_per_K": {"300 K": 107, "600 K": 150, "900 K": 152}, "gap_of_these_bands_eV": 0.13}, "ground_state": {"method": "r²SCAN", "program": "dft", "energy_above_hull_meV_per_atom": 11, "magnetic_order": "none"}, "notes_on_the_results": {"notes": ["The undoped crystal's own electrons and holes change the coefficient by 10 μV/K or more up to 10¹⁹ per cm³ at 300 K, up to 10²⁰ at 600 K and up to 10²⁰ at 900 K, and the second set's often at heavier doping and lower temperature too. Those values hang on the gap, and on giving electrons and holes the same relaxation time. HSE06 gives these bands a gap of 0.33 eV.", "The bands have a gap of 0.13 eV, against a gap of 0.13 eV without spin–orbit coupling. A narrow gap or an overlap can change much with the method, and these results with it.", "Within 0.3 eV of their top, the valence bands have maxima at a point near k = (0.05, 0.02, 0.3) (2 valleys), at a point near k = (0.33, 0, −0.37) (2 valleys, 0.08 eV lower), at a point near k = (0.12, 0.02, 0.45) (2 valleys, 0.14 eV lower), at a point near k = (0.08, 0.98, 0.15) (2 valleys, 0.16 eV lower) and further off at other points. Here k is in the reciprocal axes of the conventional cell. Valleys with a barrier of under 15 meV between them count as one. Where two bands cross, the interpolation can make the crossing look like a valley.", "The sums count the calculated bands' states within 1.2 eV of the band edges, with BoltzTraP2's limit on the Fermi function's argument (fd._FD_XMAX) set to 60. For the second set, our script finds the mean squared velocity at each energy in bins of 0.005 meV, on up to eight randomly shifted k-meshes.", "BoltzTraP2 interpolated the bands from 2,332 k-points that symmetry leaves distinct, and misses further points near the edges by about 1 meV. The crystal's lattice planes lie up to 10.7 Å apart, so each k-point near a band edge was put on a line of 16 across the zone, at right angles to those planes. As a check, the sums were repeated with lines of half as many, and with a Fourier series that is smoother from one line to the next, and on a coarser mesh of the interpolated bands, each time with other random shifts. That changes the given tables of Seebeck coefficients and conductivities by 2% or less, with a coefficient's size taken as at least 86 μV/K and at most 500.", "The undoped values hang on the gap, and the coefficient above all on the assumption that electrons and holes have the same relaxation time. At 900 K the two sets disagree even in its sign, so the bands alone don't settle it."]}, "run_times": {"this_property": ["r²SCAN+SOC single point with band energies, 4 runs (24 atoms, 48 k-points): from 45 s (bands at 39 k-points) to 2.5 min (bands at 188 k-points) on 16 vCPUs (AMD EPYC), summing to 6.6 min.", "r²SCAN+SOC single point with band energies, 8 runs (24 atoms, 48 k-points): from 2.9 min (bands at 236 k-points) to 15 min (bands at 237 k-points) on 16 vCPUs (Intel Xeon), summing to 50 min.", "BoltzTraP2, band interpolation and Boltzmann transport, 4 runs (24 atoms, 12 bands): from 12 s (1,196 irreducible k-points) to 51 s (2,332 irreducible k-points) on 4 vCPUs (AMD EPYC), summing to 2.2 min.", "BoltzTraP2, band interpolation and search for valleys (24 atoms, 12 bands, 445 irreducible k-points): 2 s on 4 vCPUs (AMD EPYC).", "Together these used 15 vCPU-hours."]}}